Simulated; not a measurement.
{"formula": "SrMg3TiN4", "space_group": "I4_1/a", "property": "point defect", "of": {"defect": "Li on Sr's site"}, "method": {"name": "DD-RSH-CAM supercell at one k-point, with the atoms held where r²SCAN left them after a search in PBEsol, and corrected for its size", "program": "VASP 6.6.1, with our DFT code for the band gap and the permittivities, and pydefect 0.10.1 for the correction", "known_error": "Four deep acceptors' levels were 0.4 to 1.2 eV deeper than measured."}, "notes": ["Charges from +1 to −1 were calculated, in a supercell of 72 atoms whose images lie 10.8 Å apart. There, at one mean-value k-point, away from Γ, VASP relaxed ten defect structures with PBEsol, and then, with r²SCAN, the best at each charge that the defect held. A relaxation stops, often at its first step in the second functional, once it is predicted to gain under 4 meV more in the first or 8 meV in the second, and that gain is counted. One that runs out of steps may have up to 50 meV left. The size correction (after Kumagai and Oba) uses a static permittivity of 15 to 22 by axis.", "Only the nearest neighbours are listed, so longer bonds may be left out.", "The remaining notes are on the crystal's structure and ground state.", "The gap in r²SCAN is typically 20 to 30% too narrow, by our tests."], "values": {"host_band_gap_eV": 4.07, "stable_charges": [0, -1], "further_charges_may_be_stable": true, "transition_levels": [{"charges": "0/-1", "above_valence_band_eV": 0.74, "below_conduction_band_eV": 3.33}]}, "structure": {"origin_choice": 2, "cell": {"a": 11.845, "c": 13.731}, "sites": [["Sr", "16f", 0.2446, 0.0042, 0.3155], ["Mg", "16f", 0.0158, 0.4021, 0.8177], ["Mg", "16f", 0.023, 0.4083, 0.5596], ["Mg", "16f", 0.0237, 0.4078, 0.0626], ["Ti", "16f", 0.0273, 0.4205, 0.31], ["N", "16f", 0.0631, 0.0862, 0.4276], ["N", "16f", 0.0657, 0.0787, 0.1943], ["N", "16f", 0.0758, 0.0759, 0.6864], ["N", "16f", 0.0848, 0.0837, 0.9422]], "relaxed_in": "r²SCAN", "starting_structure": "a guess, made by putting other elements into another crystal's structure, and relaxing or resizing it with learned potentials"}, "ground_state": {"method": "r²SCAN", "program": "our DFT code", "energy_above_hull_meV_per_atom": 0, "magnetic_order": "none"}, "notes_on_the_results": {"notes": ["VASP then ran DD-RSH-CAM on two of the defect's structures and on the perfect cell, with the atoms held. Those are the states that were stable in r²SCAN or might become so, and the hybrid hasn't tested any other charge. The valence-band top is the perfect cell's highest level, moved by r²SCAN's step from its k-point to the true top, and the gap of 4.1 eV is DD-RSH-CAM's by our DFT code. DD-RSH-CAM's share of exact exchange falls from 100% at short range to 19% at long range, which is the inverse of the crystal's electronic permittivity, and is half way between at 0.4 Å. Where a band edge is made of d levels whose shell isn't full, DD-RSH-CAM's gap can be far too wide: by 1 to 3 eV in the monoxides from MnO to NiO (Liu et al., 2020, J. Phys.: Condens. Matter 32, 015502). In our tests it is 0.7 eV too wide in TiO₂, whose shell is empty, and in LiCoO₂, whose cobalt has no moment, it is 6.5 eV where HSE06 gives 4.2.", "As the Fermi level rises through the gap, the defect's charge goes from 0 to −1. (0/−1) lies 0.74 eV above the valence-band top and 3.33 eV below the conduction-band bottom. No positive state was found to be stable in the gap (but no starting structure put a second hole into the first one's distortion).", "Counting from the valence-band top, the study from r²SCAN's energies, in HSE06's gap of 3.6 eV, has (0/−1) at 0.45 eV. That puts (0/−1) 3.14 eV below HSE06's conduction-band bottom. That study's energy at a charge of 0 isn't plain r²SCAN's, whose self-interaction tends to spread a carrier. The trapped hole's energy is taken from its orbital, as calculated in the same structure without that carrier.", "At a charge of −1, it has 4 N at 2.34 to 2.92 Å, 2 Mg at 2.76 to 3.22 Å and 2 Ti at 3.09 to 3.16 Å, where Sr had 8 N at 2.76 to 3.10 Å, 3 Mg at 3.34 Å and 3 Ti at 3.34 Å (of which 2 Mg are now 3.53 to 3.61 Å away, 1 Ti is now 3.81 Å away and 4 N are now 3.02 to 3.71 Å away), and lies 0.6 Å off the site. At a charge of 0, with one unpaired electron and 57% of the atoms' spin on two N, it has 5 N at 2.38 to 3.00 Å, 3 Mg at 2.89 to 3.26 Å and 2 Ti at 3.05 to 3.47 Å, where Sr had 8 N at 2.76 to 3.10 Å, 3 Mg at 3.34 Å and 3 Ti at 3.34 Å (of which 1 Mg is now 3.67 Å away, 1 Ti is now 3.62 Å away and 3 N are now 3.14 to 3.71 Å away), and lies 0.6 Å off the site.", "With self-interaction taken out, the study in r²SCAN traps a hole 0.45 eV from the valence-band top, at a charge of 0. Methods can differ by half an eV or more on such a carrier, even on one structure."]}, "run_times": {"this_property": ["Our DFT code, r²SCAN DFPT permittivity and Born charges with their ground state (72 atoms, 16 k-points, further k-points of its own for the field's response): 98 s on 16 vCPUs (Intel Xeon).", "Our DFT code, RPA@r²SCAN dielectric matrix at one q-point with its ground state (72 atoms, 1 k-point, 4,018 empty bands, 100 eV screening cutoff): 14 min on 16 vCPUs (Intel Xeon).", "Our DFT code, DD-RSH-CAM single point (72 atoms, 2×2×2 k-mesh): 4.6 min on 32 vCPUs (Intel Xeon).", "Our DFT code, DD-RSH-CAM's screened stand-in single point with band energies (72 atoms, 2×2×2 k-mesh, bands at 2 k-points): 8.8 min on 32 vCPUs (Intel Xeon).", "Our DFT code, r²SCAN single point (72 atoms, 16 k-points): 14 s on 16 vCPUs (Intel Xeon).", "Our DFT code, HSE06 single point with band energies (72 atoms, 2×2×2 k-mesh, bands at 2 k-points): 4.5 min on 32 vCPUs (Intel Xeon).", "Our DFT code, r²SCAN single point with band energies (72 atoms, 3×3×3 k-mesh, bands at 4 k-points): 13 s on 16 vCPUs (AMD EPYC).", "Our DFT code, r²SCAN DFPT Γ-point phonons, permittivity and Born charges with their ground state (72 atoms, 16 k-points, further k-points of its own for the field's response): 10 min on 16 vCPUs (Intel Xeon).", "pydefect, finite-size charge corrections, 21 runs: 2 to 4 s each on 4 vCPUs, summing to 47 s.", "Its runs, timed or not, include those on the perfect crystal, and the semilocal search for the defect's structures."]}}